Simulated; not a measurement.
{"step": "Si• + H₂S → Si–SH + H", "site": "a dangling bond on Si, backed by two Si and one O", "place": "1.2 Å into the Si from interface 1, Si(001) under SiO₂", "stack": "SiO₂ on Si(001)", "series": ["a molecule that passivates one dangling bond and frees an H atom (at H133, a dangling bond on Si, backed by two Si and one O) in a stack of SiO₂ on Si(001), by the molecule"], "model": "The clean cell has 258 atoms and is 12.2 × 12.2 Å in the plane. It repeats 18 Å of Si and 12 Å of amorphous SiO₂, with no vacuum. In the plane the Si has r²SCAN's lattice constant (a = 5.444 Å). The film is one small, fully bonded network of about 2.3 g/cm³, which stands in for the glass. The channel's atoms with one, two and three bonds to O number 2, 6 and 2 at interface 1, and 4, 5 and 2 at interface 2. The cell is one of 48 networks that were annealed by switching bonds under a model of springs, with six H atoms on chosen sorts of site. The learned potential PET-MAD relaxed the lowest, and r²SCAN chose among eight for a low energy, a clean gap, a small field in the channel and a usual density. The cell was aged until 47 anneals and pushes with PET-MAD proposed nothing that r²SCAN put 0.01 eV lower. r²SCAN then relaxed its atoms and its period. A real interface has many local structures, and this is only one.", "method": "Plane-wave PAW DFT in our DFT code, with waves that fade out about a cutoff of 510 eV and end at 561, the one k-point (¼, ¼, ¼) and 0.01 eV of Gaussian smearing. A model of springs sketched routes for this step, with its possible partners and the sides from which they meet. PET-MAD and another learned potential followed those, and proposed 8 routes. The meta-GGA r²SCAN took a single point at each one's top, and relaxed the ends of each, with all atoms free in a fixed lattice. It ran a climbing-image nudged elastic band of five inner images on 4 of them, and the one with about the lowest top is given, with a preference for the named bonds and for low ends. The screened hybrid HSE06 then relaxed that route's ends and band again. The values in the double range-separated hybrid HISS and the long-range corrected hybrid LC-ωPBE are single points on HSE06's structures. The values in r²SCAN+rVV10 and the GGA RPBE are single points on r²SCAN's structures. The periodic images of each stage's fitted dipole are removed by this study's own model of layered dielectrics. Every functional's start, top and end were solved with a search for lower electronic states. This is one step at one site of one model, and another mechanism can be lower. The energies have no vibrations, tunnelling or temperature.", "known_errors": "Against 10 measured activation energies of H₂'s reaction with dangling bonds and of the H's loss, with zero-point terms, HSE06 was 0.35 eV off on average (16% of their size). That missed our marks, but beat predicting no change between like cases. The others' mean misses were: HISS 0.36 eV (17%), r²SCAN 0.39 eV (18%). At the Si and Ge of a channel, its barriers counted from H₂ in the gas were on average 0.33 eV too low (21%), and its energies to free an H atom 0.48 eV too high (18%). Some of the measured barriers count from H₂ dissolved in the oxide, which could move that first error by 0.1 eV (6%) either way. Those are all in Si, SiGe, SiC or SiO₂, and no other material's, passivant's or step's energy was checked. In 162 cases drawn at random, a wider search from another seed found a top over 0.1 eV lower in r²SCAN for 11, by up to 1.05 eV (65% of its barrier). In 124 cases, VASP's r²SCAN barrier on the same structures differed by 0.01 eV on average (0.9%). A site alone was relaxed once from the clean stack's structure, with no search for lower forms. ", "notes": ["In HSE06 and r²SCAN the step between the relaxed ends differs from its name, as Si128–S259 is bonded at both ends.", "In HSE06 and r²SCAN the H that is given off ends bonded to Si127, and not as a free atom.", "In HSE06, HISS, LC-ωPBE, r²SCAN, r²SCAN+rVV10 and RPBE the start has an electron in the stack's own bands, or on atoms further from the site. Its energy then may depend on this thin cell, so no barrier or reaction energy uses it."], "conventions": "The reaction energy is the end's less the start's. Each is this route's own local minimum, with the reactants or the products side by side, and their lowest form can lie well under it. Atoms keep their numbers in the clean stack, but for added ones and the site's own H, which follow those, and z runs across the layers. Each near atom is given in one periodic image, so a bond may cross the cell's edge. An IAO charge is an atom's charge in our DFT code's intrinsic atomic orbitals.", "bonds_in_HSE06": {"broken": ["Si124–Si127", "S259–H261"], "formed": ["Si127–H261"]}, "reverse_barrier_eV": {"HSE06": 1.01, "HISS": 1.29, "LC-ωPBE": 1.44, "r²SCAN": 1.04, "r²SCAN+rVV10": 1.03, "RPBE": 0.69}, "eV over the neutral dangling bond alone and H₂S in the gas": {"top": {"HSE06": 0.57, "HISS": 0.65, "LC-ωPBE": 0.8, "r²SCAN": 0.33, "r²SCAN+rVV10": 0.01, "RPBE": 1.04}, "end": {"HSE06": -0.44, "HISS": -0.65, "LC-ωPBE": -0.64, "r²SCAN": -0.72, "r²SCAN+rVV10": -1.02, "RPBE": 0.36}}, "paths": {"HSE06": {"distance_along_it_angstrom": [0.0, 2.1, 2.86, 4.21, 5.42, 6.57, 7.45], "uncorrected_energy_eV": [0.0, 0.05, 0.05, 0.27, -0.12, -0.48, -0.74], "lengths_angstrom": {"Si124–Si127": [2.45, 2.46, 2.46, 2.42, 2.57, 3.36, 3.7], "Si127–H261": [3.73, 3.39, 3.61, 2.27, 1.58, 1.51, 1.51], "Si128–S259": [2.28, 2.32, 2.3, 2.2, 2.1, 2.1, 2.1], "S259–H261": [1.35, 1.35, 1.34, 1.63, 2.88, 3.53, 4.08]}}, "r²SCAN": {"distance_along_it_angstrom": [0.0, 1.77, 3.24, 4.35, 5.41, 6.65, 7.66], "uncorrected_energy_eV": [0.0, 0.04, 0.23, -0.19, -0.29, -0.48, -0.81], "lengths_angstrom": {"Si124–Si127": [2.46, 2.46, 2.43, 2.51, 2.48, 3.27, 3.68], "Si127–H261": [3.65, 3.36, 2.24, 1.56, 1.55, 1.51, 1.51], "Si128–S259": [2.29, 2.34, 2.21, 2.1, 2.11, 2.11, 2.11], "S259–H261": [1.36, 1.35, 1.63, 2.78, 2.89, 3.47, 4.12]}}}, "hydrogen's_vibrations_in_r²SCAN": {"moving_atoms_with_all_others_held": ["H261"], "harmonic_modes_per_cm": {"start": [624, 820, 2516], "top": ["411i", 636, 780], "end": [629, 759, 1877]}, "zero_point_energy_to_add_eV": {"barrier": {"H": -0.158, "D": -0.112}, "reverse_barrier": {"H": -0.115, "D": -0.081}, "reaction_energy": {"H": -0.043, "D": -0.031}}}, "rates": {"about": "Estimates as (kT/h) exp(−barrier/kT), with any zero-point term above, and with no entropy or tunnelling. They are for atoms that already lie as at that end, so the supply of a reactant isn't in them. A barrier under 0.15 eV has none, nor has a path with no top between its ends, or an end that is held or that lies over a dip. The isotope ratio is from the harmonic partition functions of the modes above. An error of 0.1 eV is a factor of 18 at 125 °C, and of 6 at 400 °C.", "reverse at 125 °C": {"log10_per_second": {"HSE06": 1.6, "HISS": -2.0, "LC-ωPBE": -3.9, "r²SCAN": 1.2, "r²SCAN+rVV10": 1.3, "RPBE": 5.6}, "spread_in_decades": 9.5, "rate_over_that_with_D_for_every_moving_H": 2.7}, "reverse at 400 °C": {"log10_per_second": {"HSE06": 6.4, "HISS": 4.3, "LC-ωPBE": 3.2, "r²SCAN": 6.2, "r²SCAN+rVV10": 6.3, "RPBE": 8.8}, "spread_in_decades": 5.6, "rate_over_that_with_D_for_every_moving_H": 1.9}}, "electrons_in_HSE06": {"gap of Si, eV": 1.13, "start": {"iao_charges": {"S259": 0.12, "H260": 0.17, "H261": 0.17, "Si128": 0.71}, "hirshfeld_spins": {"Si128": 0.03, "Si127": 0.03, "Si117": 0.02, "Si112": 0.02}}, "top": {"iao_charges": {"S259": -0.02, "H260": 0.16, "H261": -0.04, "Si128": 0.73}, "hirshfeld_spins": {"S259": 0.22, "H261": 0.15, "Si127": 0.1, "Si124": 0.07}, "localised orbitals over the valence edge of Si": [{"eV": 0.97, "spin": "up", "filling": 1.0, "largest_shares": {"H261": 0.2, "S259": 0.18, "Si127": 0.07, "Si124": 0.06}}]}, "end": {"iao_charges": {"S259": -0.25, "H260": 0.13, "H261": -0.13, "Si128": 0.75}, "hirshfeld_spins": {"Si124": 0.51}, "localised orbitals over the valence edge of Si": [{"eV": 0.27, "spin": "up", "filling": 1.0, "largest_shares": {"Si124": 0.37, "H261": 0.08, "H132": 0.07}}]}}, "ends_in_HSE06": {"start": [{"atom": "S259", "bonds_angstrom": {"H260": 1.348, "H261": 1.353, "Si128": 2.276}, "bond_angles_degrees": [94.2, 94.4, 97.6]}, {"atom": "H260", "bonds_angstrom": {"S259": 1.348}}, {"atom": "H261", "bonds_angstrom": {"S259": 1.353}}, {"atom": "Si128", "bonds_angstrom": {"O181": 1.616, "S259": 2.276, "Si112": 2.299, "Si117": 2.302}, "bond_angles_degrees": [95.5, 106.5, 109.2, 110.0, 111.1, 121.4]}], "end": [{"atom": "S259", "bonds_angstrom": {"H260": 1.343, "Si128": 2.105}, "bond_angles_degrees": [98.5]}, {"atom": "H260", "bonds_angstrom": {"S259": 1.343}}, {"atom": "H261", "bonds_angstrom": {"Si127": 1.508}}, {"atom": "Si128", "bonds_angstrom": {"O181": 1.626, "S259": 2.105, "Si112": 2.305, "Si117": 2.307}, "bond_angles_degrees": [104.2, 106.1, 106.8, 112.0, 112.9, 114.8]}]}, "near_atoms_in_HSE06_angstrom": {"start": {"H261": [1.26, -0.92, 1.38], "S259": [1.99, 0.0, 0.71], "H260": [3.17, -0.41, 1.23], "Si127": [-1.66, -1.49, -0.88], "O239": [-1.16, -2.23, 0.52], "Si128": [2.25, -1.16, -1.23], "Si117": [0.22, -1.38, -2.29], "Si124": [-2.54, 0.79, -0.65], "Si118": [-0.93, 2.15, -1.89], "O216": [1.11, 2.91, 0.79], "Si129": [0.79, 3.34, -0.77], "O221": [-0.09, 1.22, 3.49], "O181": [2.69, -2.55, -0.52], "O199": [0.65, -1.25, 3.52], "Si148": [-3.47, 1.07, 1.56], "Si162": [1.01, 0.21, 4.1], "O176": [-3.75, -0.42, 2.19], "O255": [-0.22, -3.55, 2.54], "O213": [2.5, 0.64, 3.6], "Si112": [4.07, -0.25, -2.3], "Si116": [-3.3, -2.64, -2.11], "Si159": [0.03, -2.72, 3.9], "Si107": [0.91, -3.25, -3.57], "Si113": [-4.49, 0.85, -2.02], "Si130": [3.21, -4.06, -0.84], "Si151": [3.45, 1.97, 3.57], "O256": [5.32, 0.48, 0.56], "O247": [4.84, 1.7, 2.79], "Si123": [5.88, -0.16, -0.84], "Si166": [5.66, 1.82, 1.4], "Si101": [4.62, -2.13, -3.59]}, "top, those over 0.1 Å from the start": {"H261": [0.0, 0.0, 0.0], "S259": [1.5, 0.02, 0.63], "H260": [1.18, -1.13, 1.26], "Si127": [-1.56, -1.41, -0.84], "Si128": [2.2, -1.1, -1.14]}, "end, those over 0.1 Å from the start": {"H261": [-1.92, -0.46, -0.47], "S259": [1.98, 0.36, 0.43], "H260": [0.73, 0.02, 0.8], "Si127": [-1.44, -1.82, -0.91], "O239": [-0.91, -2.56, 0.44], "Si128": [2.26, -1.08, -1.08], "Si117": [0.36, -1.45, -2.33], "Si124": [-2.84, 1.59, -0.64], "O216": [0.93, 2.97, 0.86], "Si129": [0.82, 3.23, -0.76], "Si148": [-3.51, 1.25, 1.62], "O176": [-3.7, -0.29, 2.15], "O255": [-0.18, -3.72, 2.64], "O256": [5.43, 0.5, 0.57]}}, "other_routes_in_r²SCAN": ["Its top lies 0.00 eV over the given one's, and in it Si128–S259 doesn't change as named.", "Its top lies 0.01 eV over the given one's, and in it Si128–S259 doesn't change as named.", "Its top lies 0.01 eV over the given one's, and in it Si128–S259 doesn't change as named."], "run_times": ["r²SCAN relaxation in our DFT code (258 atoms): 66 s on 16 vCPUs (AMD EPYC).", "r²SCAN single point with a search for lower states in our DFT code, 5 runs (257 to 260 atoms): 119 to 194 s each on 16 vCPUs (AMD EPYC).", "sketches of the reaction's routes from a model of springs: 3 s on 2 vCPUs (AMD EPYC).", "searches for saddles and their ends with a learned potential, and not DFT (260 atoms): 128 s on one shared H100.", "r²SCAN single point in our DFT code, 8 runs (260 atoms): 55 to 82 s each on 16 vCPUs (AMD EPYC).", "r²SCAN relaxation of a reaction's end in our DFT code, 17 runs (257 to 260 atoms): 109 to 346 s each on 16 vCPUs (AMD EPYC).", "search of the reaction's routes with the learned potential PET-MAD (260 atoms): 848 s on 16 vCPUs (AMD EPYC).", "r²SCAN elastic band in our DFT code, 4 runs (260 atoms): 1,078 to 1,790 s each on 32 vCPUs (AMD EPYC).", "HSE06 relaxation in our DFT code (258 atoms): 20 s on one H100.", "HSE06 single point with a search for lower states in our DFT code, 4 runs (257 to 260 atoms): 34 to 43 s each on one H200.", "HSE06 relaxation of a reaction's end in our DFT code (260 atoms): 26 s on one H100.", "HSE06 relaxation of a reaction's end in our DFT code, 2 runs (257 to 260 atoms): 20 to 23 s each on one H200.", "HSE06 elastic band in our DFT code (260 atoms): 323 s on one H200.", "HSE06 single point with a search for lower states in our DFT code (260 atoms): 46 s on one H100.", "HISS single point with a search for lower states in our DFT code, 5 runs (257 to 260 atoms): 53 to 70 s each on one H200.", "RPBE single point with a search for lower states in our DFT code, 5 runs (257 to 260 atoms): 65 to 180 s each on 16 vCPUs (AMD EPYC).", "r²SCAN+rVV10 single point with a search for lower states in our DFT code, 5 runs (257 to 260 atoms): 100 to 265 s each on 16 vCPUs (AMD EPYC).", "LC-ωPBE single point with a search for lower states in our DFT code, 5 runs (257 to 260 atoms): 83 to 136 s each on one H200.", "r²SCAN displacements of hydrogen in our DFT code, 3 runs (260 atoms): 280 to 356 s each on 16 vCPUs (AMD EPYC)."]}